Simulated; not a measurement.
{"formula": "Ba2NpI8", "space_group": "C2/m", "property": "orbital make-up of the electronic states", "method": {"name": "r²SCAN+U (U = 1 eV on Np), with Löwdin's projections of the states", "program": "dft", "known_error": "We haven't tested it with a U on an f shell, and without a U another choice of orbitals often changes a share by 10 to 60% of itself, and typically moves a centre by 0.1 eV, or by 0.3 for an early metal's d and 0.7 for a metal's p."}, "notes": ["The DFT code projects the states on free atoms' orbitals, made orthogonal by Löwdin's method, and our own script averages over energy, so counts and shares are approximate.", "A shell's centre is the mean energy of the middle 80% of its filled states, over all its element's atoms, and its marks are the means around their 10% and 90% points. Its count includes its share of the bonds, so a formally empty shell has one too.", "Energies are from the valence-band top, and states are counted down to −12 eV, or −17 for Ba 5p, Np 6d and I 5p. A shell may have gaps between its marks, so its centre is a mean and needn't be a level. Weight in a distant band can pull a mark far out, and the centre too.", "The U lowers the filled states of the shell that it acts on and raises the empty ones, so these figures depend on its size.", "In reality the 5f states of Np are much changed by spin–orbit coupling and by correlation, which are left out, so their figures are only a rough guide.", "The shares of the highest filled and the lowest empty state are means over any states that are degenerate with them. Those within 0.3 eV can differ, since a flatter band nearby can outweigh that state.", "The rest of the states lies in shells that aren't named, such as most elements' outer s, or in no orbital, as between the atoms. Most metals' empty p shells aren't projected on, so their neighbours' counts and shares take in part of that weight.", "The empty d shell of Ba is projected on for the shares, and not for the counts.", "The d shells of Ba and Np are wide enough to take in part of the neighbours' states, so their weight in the filled states can be too high.", "These states are calculated without spin–orbit coupling, which would split Ba 5p and I 5p.", "The remaining notes are on the crystal's structure and ground state.", "The ground state's moments on neptunium are the spins alone, without the orbital moments that spin–orbit coupling brings. The real moments on neptunium, and their order, may be quite different, or they may vanish.", "r²SCAN+U can choose the wrong magnetic order, or give one to a crystal that really has none."], "caution": "The crystal's structure or ground state is in some doubt; see the notes after the results.", "values": {"filled_shells": {"Ba 5p": {"electrons_per_atom": 6.0, "centre_eV": -12.56, "lower_mark_eV": -12.7, "upper_mark_eV": -11.9}, "Np 6d": {"electrons_per_atom": 2.3, "centre_eV": null, "lower_mark_eV": null, "upper_mark_eV": -1.3}, "Np 5f": {"electrons_per_atom": 3.9, "centre_eV": -1.49, "lower_mark_eV": -2.0, "upper_mark_eV": -0.6}, "I 5p": {"electrons_per_atom": 5.4, "centre_eV": -1.22, "lower_mark_eV": -2.4, "upper_mark_eV": -0.2}}, "shares_within_0.3_eV_of_the_valence_band_top_percent": {"I 5p": 93, "Np 5f": 3, "Ba 5d": 3, "Np 6d": 1, "the rest": 1}, "shares_within_0.3_eV_of_the_conduction_band_bottom_percent": {"Np 5f": 79, "I 5p": 19, "the rest": 1}, "shares_of_the_highest_filled_state_percent": {"I 5p": 96, "Ba 5d": 2, "Np 6d": 1, "the rest": 1}, "shares_of_the_lowest_empty_state_percent": {"Np 5f": 85, "I 5p": 13, "Ba 5d": 1, "the rest": 1}}, "structure": {"cell": {"a": 17.373, "b": 7.666, "c": 8.53, "beta": 91.92}, "sites": [["Ba", "4i", 0.1364, 0, 0.5453], ["Np", "2a", 0, 0, 0], ["I", "4i", 0.1706, 0, 0.9512], ["I", "4i", 0.3158, 0, 0.4214], ["I", "8j", 0.021, 0.2548, 0.2653]], "relaxed_in": "r²SCAN+U (U = 1 eV on Np)", "starting_structure": "a calculated one from the Alexandria database"}, "ground_state": {"method": "r²SCAN+U", "program": "dft", "energy_above_hull_meV_per_atom": 89, "magnetic_order": "antiferromagnetic"}, "notes_on_the_results": {"notes": ["Part of Np 6d lies far down, among the s bands, which pull its lower mark down to −11.6 eV, and can pull its centre too, which comes out at −3.22 eV, so neither is given as a value.", "The highest energy at which Ba 5p holds most of the states is −12.45 eV, and the next band begins 0.40 eV above that.", "The remaining notes are on the crystal's structure and ground state.", "The electrons with a U may settle in several states, and this is the lowest that a search found in this cell."]}, "run_times": {"this_property": ["r²SCAN+U single point with density of states, 2 runs (22 atoms, 3×3×3 k-mesh, 210-point k-mesh for the density of states, spin-polarised): 7.0 to 7.7 min each on 16 vCPUs (Intel Xeon).", "Of these, the runs added for the analysis of the shells (methods run: r²SCAN+U) used 1.9 vCPU-hours.", "Of these, the runs added for the analysis of the band edges (methods run: r²SCAN+U) used 2.0 vCPU-hours.", "A calculation may also rest on runs that weren't added for it."]}}